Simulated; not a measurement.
{"formula": "Ba5As2O2", "space_group": "Ima2", "property": "infrared spectrum", "method": {"name": "r²SCAN+rVV10, from the harmonic vibrations at Γ and the Born charges, with the response to a field in r²SCAN", "program": "dft", "known_error": "In our tests of r²SCAN on 200 measured infrared and Raman lines of 41 crystals, half of the frequencies were within 1.6% and nine in ten within 7%, soft ones worst, but no intensity was compared with a measurement."}, "notes": ["By symmetry, the optical modes are 12A2, seen in Raman spectra alone; and 13A1 + 12B1 + 14B2, seen in both Raman and infrared spectra.", "Only a few kinds of bond are examined in naming a mode's motion, so it may also stretch others.", "The lines are at their harmonic, transverse frequencies. Stability away from Γ wasn't calculated. Intensities are areas, averaged over directions and for a mole of the formula as it's written. A relative one has the largest as 100, and is null where symmetry forbids the line. Brackets give the direction of the field that is absorbed. Only the main shares of the kinetic energy are given.", "The remaining notes are on the crystal's structure and ground state.", "The gap in r²SCAN+rVV10 is typically 20 to 30% too narrow, by our tests."], "structure": {"cell": {"a": 20.949, "b": 7.514, "c": 7.258}, "sites": [["Ba", "4b", 0.25, 0.1224, 0], ["Ba", "8c", 0.0109, 0.2456, 0.1398], ["Ba", "8c", 0.1413, 0.5526, 0.9161], ["As", "8c", 0.1092, 0.5158, 0.3832], ["O", "4a", 0, 0, 0.3949], ["O", "4b", 0.25, 0.0694, 0.3518]], "relaxed_in": "r²SCAN+rVV10", "starting_structure": "a calculated one from the Open Quantum Materials Database"}, "values": {"infrared_active_lines": 39, "strongest_line_cm-1": 227, "its_intensity_km_per_mol": 904, "total_intensity_km_per_mol": 4649, "highest_polar_longitudinal_frequency_cm-1": 386, "lines": [{"frequency_cm-1": 27, "symmetry": "B1 (∥ a)", "relative_intensity": 0, "raman_active": true, "kinetic_energy": "Ba 96%"}, {"frequency_cm-1": 43, "symmetry": "A1 (∥ c)", "relative_intensity": 0, "raman_active": true, "kinetic_energy": "Ba 89%"}, {"frequency_cm-1": 45, "symmetry": "B2 (∥ b)", "relative_intensity": 0, "raman_active": true, "kinetic_energy": "Ba 98%"}, {"frequency_cm-1": 49, "symmetry": "A1 (∥ c)", "relative_intensity": 0, "raman_active": true, "kinetic_energy": "Ba 96%"}, {"frequency_cm-1": 50, "symmetry": "A2", "relative_intensity": null, "raman_active": true, "kinetic_energy": "Ba 95%"}, {"frequency_cm-1": 52, "symmetry": "B2 (∥ b)", "relative_intensity": 0, "raman_active": true, "kinetic_energy": "Ba 93%"}, {"frequency_cm-1": 54, "symmetry": "A2", "relative_intensity": null, "raman_active": true, "kinetic_energy": "Ba 96%"}, {"frequency_cm-1": 55, "symmetry": "B1 (∥ a)", "relative_intensity": 5, "raman_active": true, "kinetic_energy": "Ba 91%"}, {"frequency_cm-1": 57, "symmetry": "B1 (∥ a)", "relative_intensity": 20, "raman_active": true, "kinetic_energy": "Ba 54%, O 45%", "motion": "stretches Ba–O"}, {"frequency_cm-1": 60, "symmetry": "A2", "relative_intensity": null, "raman_active": true, "kinetic_energy": "Ba 83%, As 17%"}, {"frequency_cm-1": 67, "symmetry": "A1 (∥ c)", "relative_intensity": 0, "raman_active": true, "kinetic_energy": "Ba 91%"}, {"frequency_cm-1": 72, "symmetry": "B1 (∥ a)", "relative_intensity": 2, "raman_active": true, "kinetic_energy": "Ba 86%"}, {"frequency_cm-1": 72, "symmetry": "B2 (∥ b)", "relative_intensity": 0, "raman_active": true, "kinetic_energy": "Ba 84%"}, {"frequency_cm-1": 72, "symmetry": "A2", "relative_intensity": null, "raman_active": true, "kinetic_energy": "Ba 67%, As 32%"}, {"frequency_cm-1": 74, "symmetry": "B1 (∥ a)", "relative_intensity": 0, "raman_active": true, "kinetic_energy": "Ba 96%"}, {"frequency_cm-1": 79, "symmetry": "A1 (∥ c)", "relative_intensity": 2, "raman_active": true, "kinetic_energy": "Ba 92%"}, {"frequency_cm-1": 81, "symmetry": "B2 (∥ b)", "relative_intensity": 0, "raman_active": true, "kinetic_energy": "Ba 74%, As 20%"}, {"frequency_cm-1": 83, "symmetry": "A2", "relative_intensity": null, "raman_active": true, "kinetic_energy": "Ba 91%"}, {"frequency_cm-1": 89, "symmetry": "B2 (∥ b)", "relative_intensity": 4, "raman_active": true, "kinetic_energy": "Ba 74%, As 23%"}, {"frequency_cm-1": 89, "symmetry": "A1 (∥ c)", "relative_intensity": 41, "raman_active": true, "kinetic_energy": "As 72%, Ba 27%"}, {"frequency_cm-1": 90, "symmetry": "B1 (∥ a)", "relative_intensity": 0, "raman_active": true, "kinetic_energy": "As 72%, Ba 28%"}, {"frequency_cm-1": 100, "symmetry": "B2 (∥ b)", "relative_intensity": 3, "raman_active": true, "kinetic_energy": "As 66%, Ba 32%"}, {"frequency_cm-1": 101, "symmetry": "B1 (∥ a)", "relative_intensity": 9, "raman_active": true, "kinetic_energy": "Ba 50%, As 49%"}, {"frequency_cm-1": 101, "symmetry": "A2", "relative_intensity": null, "raman_active": true, "kinetic_energy": "As 96%"}, {"frequency_cm-1": 102, "symmetry": "B2 (∥ b)", "relative_intensity": 14, "raman_active": true, "kinetic_energy": "Ba 56%, As 40%"}, {"frequency_cm-1": 103, "symmetry": "A1 (∥ c)", "relative_intensity": 0, "raman_active": true, "kinetic_energy": "Ba 93%"}, {"frequency_cm-1": 108, "symmetry": "A2", "relative_intensity": null, "raman_active": true, "kinetic_energy": "Ba 51%, As 49%"}, {"frequency_cm-1": 110, "symmetry": "A1 (∥ c)", "relative_intensity": 3, "raman_active": true, "kinetic_energy": "Ba 93%"}, {"frequency_cm-1": 112, "symmetry": "B2 (∥ b)", "relative_intensity": 29, "raman_active": true, "kinetic_energy": "Ba 65%, As 29%"}, {"frequency_cm-1": 114, "symmetry": "A1 (∥ c)", "relative_intensity": 0, "raman_active": true, "kinetic_energy": "As 65%, Ba 34%"}, {"frequency_cm-1": 114, "symmetry": "B1 (∥ a)", "relative_intensity": 0, "raman_active": true, "kinetic_energy": "As 59%, Ba 28%"}, {"frequency_cm-1": 118, "symmetry": "A1 (∥ c)", "relative_intensity": 5, "raman_active": true, "kinetic_energy": "Ba 61%, As 39%"}, {"frequency_cm-1": 121, "symmetry": "A2", "relative_intensity": null, "raman_active": true, "kinetic_energy": "Ba 74%, As 26%"}, {"frequency_cm-1": 130, "symmetry": "B2 (∥ b)", "relative_intensity": 0, "raman_active": true, "kinetic_energy": "As 75%, Ba 22%"}, {"frequency_cm-1": 132, "symmetry": "B1 (∥ a)", "relative_intensity": 22, "raman_active": true, "kinetic_energy": "Ba 37%, O 33%, As 30%"}, {"frequency_cm-1": 134, "symmetry": "B2 (∥ b)", "relative_intensity": 14, "raman_active": true, "kinetic_energy": "O 56%, Ba 37%", "motion": "stretches Ba–O"}, {"frequency_cm-1": 137, "symmetry": "B1 (∥ a)", "relative_intensity": 45, "raman_active": true, "kinetic_energy": "Ba 49%, As 46%"}, {"frequency_cm-1": 140, "symmetry": "A2", "relative_intensity": null, "raman_active": true, "kinetic_energy": "As 63%, Ba 37%"}, {"frequency_cm-1": 152, "symmetry": "B2 (∥ b)", "relative_intensity": 0, "raman_active": true, "kinetic_energy": "Ba 68%, O 32%"}, {"frequency_cm-1": 157, "symmetry": "A1 (∥ c)", "relative_intensity": 0, "raman_active": true, "kinetic_energy": "As 70%, Ba 29%"}, {"frequency_cm-1": 166, "symmetry": "A2", "relative_intensity": null, "raman_active": true, "kinetic_energy": "Ba 98%"}, {"frequency_cm-1": 225, "symmetry": "B2 (∥ b)", "relative_intensity": 57, "raman_active": true, "kinetic_energy": "O 89%", "motion": "stretches Ba–O"}, {"frequency_cm-1": 227, "symmetry": "A1 (∥ c)", "relative_intensity": 100, "raman_active": true, "kinetic_energy": "O 93%", "motion": "stretches Ba–O"}, {"frequency_cm-1": 233, "symmetry": "A1 (∥ c)", "relative_intensity": 5, "raman_active": true, "kinetic_energy": "O 93%", "motion": "stretches Ba–O"}, {"frequency_cm-1": 260, "symmetry": "B2 (∥ b)", "relative_intensity": 33, "raman_active": true, "kinetic_energy": "O 95%", "motion": "stretches Ba–O"}, {"frequency_cm-1": 291, "symmetry": "A1 (∥ c)", "relative_intensity": 9, "raman_active": true, "kinetic_energy": "O 96%", "motion": "stretches Ba–O"}, {"frequency_cm-1": 315, "symmetry": "B2 (∥ b)", "relative_intensity": 22, "raman_active": true, "kinetic_energy": "O 96%", "motion": "stretches Ba–O"}, {"frequency_cm-1": 337, "symmetry": "A2", "relative_intensity": null, "raman_active": true, "kinetic_energy": "O 96%", "motion": "stretches Ba–O"}, {"frequency_cm-1": 358, "symmetry": "A2", "relative_intensity": null, "raman_active": true, "kinetic_energy": "O 99%", "motion": "stretches Ba–O"}, {"frequency_cm-1": 359, "symmetry": "B1 (∥ a)", "relative_intensity": 66, "raman_active": true, "kinetic_energy": "O 95%", "motion": "stretches Ba–O"}, {"frequency_cm-1": 371, "symmetry": "B1 (∥ a)", "relative_intensity": 0, "raman_active": true, "kinetic_energy": "O 99%", "motion": "stretches Ba–O"}]}, "ground_state": {"method": "r²SCAN+rVV10", "program": "dft", "energy_above_hull_meV_per_atom": 21, "magnetic_order": "none"}, "notes_on_the_results": {"notes": ["The Born charges, as means over directions and each element's atoms, are 2.48 for Ba, −3.34 for As and −2.84 for O. A line's dipole needn't follow from the mean Born charges, since their principal values run from 1.87 to 3.21 for Ba and from −3.68 to −1.96 for O."]}, "run_times": {"this_property": ["r²SCAN+rVV10 finite-difference Γ-point phonons with their ground state (18 atoms, 36 k-points): 4.3 min on 16 vCPUs (Intel Xeon).", "r²SCAN DFPT permittivity and Born charges with their ground state (18 atoms, 36 k-points, 144-point k-mesh for the density and further k-points of its own for the field's response): 4.3 min on 16 vCPUs (Intel Xeon).", "Together these used 2.3 vCPU-hours."]}}